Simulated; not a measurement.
{"formula": "NaCeAuSe3", "space_group": "P2_1/m", "property": "magnetic ground state among collinear orders", "method": {"name": "r²SCAN+rVV10", "program": "dft", "known_error": "On compounds of Ce, Yb and the actinides in our tests, it told rightly whether a magnet has a net moment or is an antiferromagnet in 29 of 41, and gave moments to 30 of 43 that have no magnetic order. Its competing phases and elements may have used any of our builds. Put on one zero, their energies agreed within 0.13 meV per atom in nine of ten, but about one magnetic run in fifty ended in another state."}, "notes": ["The moments are spins alone, and a site's is that within a sphere whose radius is about 0.4 of its atom's shortest bond.", "The values with spin–orbit coupling rest on a further run, with no atom moved and the spins started along c. All the others leave it out. A small change in Ce's spin doesn't show that the coupling matters little.", "The polarisation is averaged over about 0.1 eV.", "r²SCAN leaves the 4f electron of trivalent Ce at the Fermi level, which can make an insulator a metal. A partly filled 4f shell has several states in r²SCAN, and a calculation can end in one that is up to 0.1 eV per atom above the lowest.", "r²SCAN+rVV10 can give a metal moments that are too large, or that the real one lacks, and can choose the wrong order.", "The moment on Ce is the spin alone, without the orbital moment, which opposes the spin and is usually larger."], "caution": "Some of these results are doubtful; see the notes after them.", "structure": {"cell": {"a": 8.25, "b": 4.12, "c": 9.295, "beta": 104.15}, "sites": [["Na", "2e", 0.1896, 0.25, 0.2051], ["Ce", "2e", 0.6848, 0.25, 0.1715], ["Au", "2e", 0.1138, 0.25, 0.531], ["Se", "2e", 0.0854, 0.25, 0.8453], ["Se", "2e", 0.5664, 0.25, 0.8484], ["Se", "2e", 0.7153, 0.25, 0.4873]], "relaxed_in": "r²SCAN+rVV10", "starting_structure": "a calculated one from the Alexandria database"}, "values": {"magnetic_order": "ferromagnetic", "kind_of_order_is_decided_in_this_method": false, "net_moment_μB_per_formula_unit": 0.26, "magnetisation_T": 0.019, "site_moments_μB": {"Ce": [0.6, 0.0]}, "spin_polarisation_at_fermi_level_percent": 89, "with_spin_orbit": {"sizes_of_spin_moments_μB": {"Ce": {"from": 0.02, "to": 0.61}}, "net_spin_moment_μB_per_formula_unit": 0.29}, "without_it_on_the_same_k_points": {"sizes_of_spin_moments_μB": {"Ce": {"from": 0.01, "to": 0.63}}, "net_spin_moment_μB_per_formula_unit": 0.29}, "list_of_orders": [{"order": "spins opposed in all of the Ce–Ce pairs at 4.11 Å, half at 4.35 Å, half at 7.05 Å and half at 7.28 Å", "energy_meV_per_magnetic_atom": -21}, {"order": "spins opposed in none of the Ce–Ce pairs at 4.11 Å, all at 4.35 Å, none at 7.05 Å and none at 7.28 Å", "energy_meV_per_magnetic_atom": -0.6}, {"order": "spins opposed in none of the Ce–Ce pairs at 4.11 Å, all at 4.35 Å, all at 7.05 Å and all at 7.28 Å", "energy_meV_per_magnetic_atom": -0.5}, {"order": "spins opposed in none of the Ce–Ce pairs at 4.11 Å, all at 4.35 Å, all at 7.05 Å and none at 7.28 Å", "energy_meV_per_magnetic_atom": -0.4}, {"order": "parallel spins", "energy_meV_per_magnetic_atom": 0}]}, "ground_state": {"method": "r²SCAN+rVV10", "program": "dft", "energy_above_hull_meV_per_atom": 69}, "notes_on_the_results": {"notes": ["By their coarse meshes of k-points, the list's energies can be several meV off.", "The magnetic order is undecided, since the runs disagree on how the lowest states rank. The values are for one of them.", "This is the lowest state found from ten collinear starts. The list's distances and energies, per magnetic atom, are from rougher runs with fewer k-points, on the structure relaxed from parallel spins. With the two compared states relaxed and with the full k-points, the lowest of them no longer lies lower. The list leaves out further states, from −0.3 up. The atoms that count as magnetic here are half of the Ce.", "In its magnetic order, a distortion shifts atoms by up to 0.04 Å, which is averaged out in the structure that is given. Before that averaging, half of Ce has 6 Se at 2.85 to 2.94 Å and half has 6 Se at 2.81 to 2.91 Å.", "The list's differences are far larger than the final runs', so its states probably have other fillings of the orbitals, and those differences aren't couplings of the spins.", "Spin–orbit coupling takes the ground state's density of states at the Fermi level from 0.48 to 0.61 per eV per atom."]}}